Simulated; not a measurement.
{"formula": "Ca5Sb4", "space_group": "Cmce", "property": "electric field gradients and quadrupole couplings", "method": {"name": "r²SCAN+rVV10", "program": "dft", "known_error": "In our tests on 74 crystals, 83 quadrupole couplings of various elements lay typically 10% from the measured ones, and within 25% four times in five, though small ones can be far off."}, "notes": ["The gradients are for atoms at rest. Vzz is the tensor's principal value of largest size. A coupling is the size of eQVzz/h, for the isotope's tabulated quadrupole moment Q (Stone, IAEA, INDC(NDS)-0833, 2021). A site's number counts its element's sites in the structure's order.", "Spin–orbit coupling is left out, which can move the gradients at and beside Sb. In our tests it moved some heavy elements' by next to nothing, and Bi's in Bi₂Se₃ by over half."], "caution": "Some of these results are doubtful; see the notes after them.", "structure": {"cell": {"a": 16.181, "b": 8.196, "c": 8.212}, "sites": [["Ca", "4a", 0, 0, 0], ["Ca", "16g", 0.1463, 0.1685, 0.3352], ["Sb", "8d", 0.1986, 0, 0], ["Sb", "8f", 0, 0.1233, 0.6235]], "relaxed_in": "r²SCAN+rVV10", "starting_structure": "a guess, made by putting other elements into another crystal's structure, and relaxing or resizing it with learned potentials"}, "values": {"sites": {"Ca1": {"Vzz_1e21_V_per_m2": -1.62, "asymmetry": 0.06, "isotope": "43Ca", "quadrupole_coupling_size_MHz": 1.59, "highest_NQR_line_MHz": 0.341}, "Ca2": {"Vzz_1e21_V_per_m2": -2.24, "asymmetry": 0.74, "isotope": "43Ca", "quadrupole_coupling_size_MHz": 2.21, "highest_NQR_line_MHz": 0.446}, "Sb1": {"Vzz_1e21_V_per_m2": -1.64, "asymmetry": 0.93, "Vzz_axis": "at 21° to its shortest bond (to Ca)", "isotope": "121Sb", "quadrupole_coupling_size_MHz": 21.5, "highest_NQR_line_MHz": 5.77}, "Sb2": {"Vzz_1e21_V_per_m2": 45.7, "asymmetry": 0.03, "Vzz_axis": "towards a neighbouring Sb", "isotope": "121Sb", "quadrupole_coupling_size_MHz": 600, "highest_NQR_line_MHz": 180}}}, "ground_state": {"method": "r²SCAN+rVV10", "program": "dft", "energy_above_hull_meV_per_atom": 0, "magnetic_order": "none"}, "notes_on_the_results": {"notes": ["By Löwdin's projections, Sb1's p orbital along the axis of Vzz holds 1.43 electrons, and the two across it 1.42 each on average; Sb2's p orbital along the axis of Vzz holds 0.97 electrons, and the two across it 1.50 each on average. These counts move charge from anions to cations, so they compare only between sites with like neighbours, and to about 0.03 electron. In our tests such counts followed large changes of a gradient, but not always those of about 10%.", "Where the asymmetry is near 1, Vzz's sign and axis say little.", "The remaining notes are on the crystal's structure and ground state.", "In r²SCAN+rVV10, a gap as narrow as this crystal's is often half the real one, or less."]}, "run_times": {"this_property": ["r²SCAN+rVV10 single point with electric field gradients (18 atoms, 90 k-points): 17 s on 16 vCPUs (AMD EPYC).", "r²SCAN+rVV10 single point (18 atoms, 90 k-points): 20 s on 16 vCPUs (AMD EPYC).", "Together these used 9.9 vCPU-minutes."]}}